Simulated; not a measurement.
{"formula": "MgTa2N4", "space_group": "Cmcm", "property": "electronic permittivity and Born charges", "method": {"name": "HSE06 perturbation theory, with the ions held, on the structure from r²SCAN", "program": "dft", "known_error": "In our tests of HSE06 on 19 crystals without moments, the electronic permittivity was typically 2% from the measured one, and at worst 35% too low."}, "notes": ["Those differ slightly, which adds to the error of any difference between the runs, and can by itself fail a check.", "The indices and the reflectance, at normal incidence, hold well below the gap and above the vibrations, and the polarisability is by Clausius and Mossotti's relation. A single permittivity is a mean over directions, and the single index and the reflectance follow from the mean electronic permittivity. The principal indices are listed lowest first, and the birefringence is their spread.", "Tensors have x along a and y in the plane of a and b, and a Born tensor is that of the atom at its site's listed position, with a row for each direction of the field. An element's sites are numbered in the structure's order.", "The structure's stability wasn't tested in HSE06.", "The values leave out spin–orbit coupling."], "caution": "Some of these results are doubtful; see the notes after them.", "values": {"electronic_permittivity": 9.2, "refractive_index": 3.03, "principal_refractive_indices": [2.853, 2.941, 3.286], "birefringence": 0.434, "reflectance_below_the_gap": 0.254, "electronic_polarisability_Å3_per_formula_unit": 13.6, "electronic_permittivity_tensor": [[10.8, 0, 0], [0, 8.14, 0], [0, 0, 8.65]], "born_charges_e": [{"site": "Mg", "mean": 2.54, "tensor": [[2.13, 0, 0], [0, 2.92, 0], [0, 0, 2.57]]}, {"site": "Ta", "mean": 6.95, "tensor": [[8.74, 0, 0], [0, 5.65, 0.58], [0, 1.33, 6.47]]}, {"site": "N1", "mean": -4.53, "tensor": [[-6.27, 0, 0], [0, -4.25, 1.56], [0, 1.6, -3.08]]}, {"site": "N2", "mean": -4.04, "tensor": [[-2.04, 0, 0], [0, -2.96, 0], [0, 0, -7.11]]}, {"site": "N3", "mean": -3.94, "tensor": [[-5.65, 0, 0], [0, -3.5, 0.51], [0, 0.43, -2.66]]}]}, "structure": {"cell": {"a": 3.017, "b": 9.892, "c": 10.418}, "sites": [["Mg", "4c", 0, 0.1127, 0.25], ["Ta", "8f", 0, 0.3682, 0.0811], ["N", "4a", 0, 0, 0], ["N", "4c", 0, 0.4583, 0.25], ["N", "8f", 0, 0.2631, 0.6142]], "relaxed_in": "r²SCAN", "starting_structure": "a calculated one from the Alexandria database"}, "ground_state": {"method": "r²SCAN", "program": "dft", "energy_above_hull_meV_per_atom": 89, "magnetic_order": "none"}, "notes_on_the_results": {"notes": ["The field's k-mesh was a little too coarse. So HSE06's response is corrected by two thirds of the change that r²SCAN shows from that mesh to a converged one, since HSE06's electronic permittivity changed by about that share in our tests. Uncorrected, the mean electronic permittivity is 9.04.", "Where the gap without exact exchange is narrow or closed, as it is here, HSE06's electronic permittivity can be far off.", "The remaining notes are on the crystal's structure and ground state.", "At its size, the gap in r²SCAN is typically 20 to 40% too narrow, by our tests, and can be under half the real one."]}, "run_times": {"this_property": ["HSE06 single point (14 atoms, 80 k-points): 21 s on 16 vCPUs (AMD EPYC).", "HSE06 DFPT permittivity and Born charges with their ground state (14 atoms, 80 k-points): 20 min on 16 vCPUs (AMD EPYC).", "r²SCAN DFPT permittivity and Born charges with their ground state (14 atoms, 80 k-points): 49 s on 16 vCPUs (AMD EPYC).", "r²SCAN DFPT permittivity and Born charges with their ground state (14 atoms, 180 k-points, 900-point k-mesh for the density and further k-points of its own for the field's response): 65 s on 16 vCPUs (AMD EPYC).", "Together these used 6.0 vCPU-hours."]}}